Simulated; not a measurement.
{"formula": "RbLiSiH6", "space_group": "P312", "property": "spin–orbit splittings at the band edges", "method": {"name": "r²SCAN with spin–orbit coupling", "program": "dft", "known_error": "In our tests on 11 semiconductors with no atom heavier than tellurium, r²SCAN's split-off energies were typically 5% under the measured ones (in Carrier and Wei, arXiv:cond-mat/0403409), while its gaps are usually too narrow, and its spin splittings have had only one test against measurement (Sakano et al., arXiv:1205.3005)."}, "notes": ["The bands, and so the gap, were made self-consistent with spin–orbit coupling, with no atom moved.", "Coordinates of k are in the reciprocal axes of the conventional cell.", "The remaining notes are on the crystal's structure and ground state.", "The gap in r²SCAN is typically 20 to 30% too narrow, by our tests."], "structure": {"cell": {"a": 4.748, "c": 5.828}, "sites": [["Rb", "1a", 0, 0, 0], ["Li", "1d", "1/3", "2/3", 0.5], ["Si", "1f", "2/3", "1/3", 0.5], ["H", "6l", 0.4, 0.0507, 0.6583]], "relaxed_in": "r²SCAN", "starting_structure": "a calculated one from the Alexandria database"}, "values": {"r²SCAN_gap_without_the_coupling_eV": 2.54, "r²SCAN_gap_with_the_coupling_eV": 2.54, "valence_top_at": "near k = (0.33, 0.33, 0.1)", "conduction_bottom_at": "Γ", "valence_spin_splitting_meV": 0, "conduction_spin_splitting_meV": 0, "conduction_spin_splitting_coefficient_α_eV_Å": "under 0.05"}, "ground_state": {"method": "r²SCAN", "program": "dft", "energy_above_hull_meV_per_atom": 43, "magnetic_order": "none"}, "notes_on_the_results": {"notes": ["Without the coupling, neither edge is a threefold level that lies clear of the other bands, so no split-off energy is given.", "Spins at the valence edge: the band's two branches lie within 1 meV of each other. The edge is a valley away from the k-points at which time reversal makes them meet, so it has no linear coefficient.", "Spins at the conduction edge: the band's two branches lie within 1 meV of each other. Near Γ they have no splitting that is linear in k, or one with a coefficient under 0.05 eV Å."]}, "run_times": {"this_property": ["r²SCAN+SOC single point with band energies (9 atoms, 81 k-points, with a search for the band edges over many further k-points): 4 s on 16 vCPUs (AMD EPYC)."]}}